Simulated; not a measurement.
{"formula": "Na2Tl2P2S6", "space_group": "C2/m", "property": "band gap", "method": {"name": "HSE06, without phonons or spin–orbit coupling, but for the values that name the coupling", "program": "dft", "known_error": "In our tests on 56 compounds of Tl, Pb or Bi, HSE06 without spin–orbit coupling missed the measured gap by 0.5 eV on average, and was usually too wide."}, "notes": ["HSE06's band edges were sought on its k-mesh, at points where the ground state's bands lie at or near their edges, and where its own levels pointed to a narrower gap. So a place that symmetry doesn't fix is usually taken from those bands, and is only rough.", "The change that spin–orbit coupling makes to the gap is from HSE06 made self-consistent with it.", "In our tests on 16 gaps under 4 eV, HSE06 with the coupling was 0.2 eV narrower than measured on average, and it can be 1 eV narrower in an ionic crystal.", "Coordinates of k are in the reciprocal axes of the conventional cell."], "structure": {"cell": {"a": 6.603, "b": 11.541, "c": 8.277, "beta": 106.66}, "sites": [["Na", "4g", 0, 0.1665, 0], ["Tl", "4h", 0, 0.317, 0.5], ["P", "4i", 0.4433, 0, 0.8576], ["S", "4i", 0.2899, 0, 0.2205], ["S", "8j", 0.2289, 0.3536, 0.2091]], "relaxed_in": "r²SCAN+rVV10", "starting_structure": "a calculated one, made by putting other elements into a structure from the Materials Project or the Crystallography Open Database and relaxing it with the learned potential PET-OMat"}, "values": {"band_gap_eV": 2.49, "gap_type": "indirect", "valence_top_at": "near k = (0.33, 0, −0.2)", "conduction_bottom_at": "zone-boundary point k = (0, 1, 0)", "least_direct_gap_eV": 2.92, "least_direct_gap_at": "zone-boundary point k = (0, 1, 0)", "band_gap_with_spin_orbit_eV": 2.33, "least_direct_gap_with_spin_orbit_eV": 2.76}, "ground_state": {"method": "r²SCAN+rVV10", "program": "dft", "energy_above_hull_meV_per_atom": 15, "band_gap_eV": 2.06, "band_gap_with_spin_orbit_eV": 1.9, "magnetic_order": "none"}, "run_times": {"this_property": ["HSE06 single point with band energies, 2 runs (12 atoms): 18 s (36 k-points, bands at 5 k-points) and 21 s (18 k-points, bands at 2 k-points) on 16 vCPUs.", "HSE06+SOC single point with band energies (12 atoms, 18 k-points, bands at 2 k-points): 39 s on 16 vCPUs (AMD EPYC).", "Together these used 21 vCPU-minutes."]}}